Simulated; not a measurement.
{"formula": "Co(NO3)2·2H2O", "space_group": "P2_1/c", "property": "orbital make-up of the electronic states", "method": {"name": "r²SCAN+U+rVV10 (U = 2.3 eV on Co), with Löwdin's projections of the states", "program": "our DFT code", "known_error": "In our tests on eleven compounds of Cr to Ni, VASP's U, which acts on other orbitals than our DFT code's, gave the d states 1 to 9 points more of the valence edge, in one made the lowest empty state another band's, and moved the d states' centre up by up to 0.4 eV and the anion's p down by up to 0.6 in the five where those were compared, while another choice of orbitals often changes a share by 10 to 60% of itself."}, "notes": ["Our DFT code projects the states on free atoms' orbitals, made orthogonal by Löwdin's method, and our own script averages over energy, so counts and shares are approximate.", "A shell's centre is the mean energy of the middle 80% of its filled states, over all its element's atoms, and its marks are the means around their 10% and 90% points. Its count includes its share of the bonds, so a formally empty shell has one too.", "What a shell has below the lowest energy that is counted, as in the 2s bands of N, O and F, is left out, so its count can be short.", "Energies are from the valence-band top, and states are counted down to −12 eV. A shell may have gaps between its marks, so its centre is a mean and needn't be a level. Weight in a distant band can pull a mark far out, and the centre too.", "The U lowers the filled states of the shell that it acts on and raises the empty ones, so these figures depend on its size.", "The shares of the highest filled and the lowest empty state are means over any states that are degenerate with them. Those within 0.3 eV can differ, since a flatter band nearby can outweigh that state.", "The rest of the states lies in shells that aren't named, such as most elements' outer s, or in no orbital, as between the atoms. Most metals' empty p shells aren't projected on, so their neighbours' counts and shares take in part of that weight.", "The remaining notes are on the crystal's structure and ground state.", "In our tests on oxides, the gap in r²SCAN with a U missed measured ones by 0.5 eV on average, and was about as often too wide as too narrow.", "r²SCAN+U+rVV10 can choose the wrong magnetic order, or give one to a crystal that really has none."], "caution": "The crystal's structure or ground state is in some doubt; see the notes after the results.", "values": {"filled_shells": {"Co 3d": {"electrons_per_atom": 7.2, "centre_eV": -2.06, "lower_mark_eV": -4.9, "upper_mark_eV": -0.2}, "N 2p": {"electrons_per_atom": 1.8, "centre_eV": -8.14, "lower_mark_eV": -8.6, "upper_mark_eV": -7.5}, "H 1s": {"electrons_per_atom": 0.4, "centre_eV": -7.33, "lower_mark_eV": -8.9, "upper_mark_eV": -4.5}, "O 2p": {"electrons_per_atom": 4.6, "centre_eV": -3.85, "lower_mark_eV": -8.5, "upper_mark_eV": -1.0}}, "shares_within_0.3_eV_of_the_valence_band_top_percent": {"Co 3d": 58, "O 2p": 40, "the rest": 1}, "shares_within_0.3_eV_of_the_conduction_band_bottom_percent": {"O 2p": 36, "Co 3d": 35, "N 2p": 25, "H 1s": 1, "the rest": 3}, "shares_of_the_highest_filled_state_percent": {"Co 3d": 65, "O 2p": 34, "the rest": 1}, "shares_of_the_lowest_empty_state_percent": {"O 2p": 38, "Co 3d": 31, "N 2p": 27, "H 1s": 1, "the rest": 4}}, "structure": {"cell": {"a": 5.59, "b": 8.491, "c": 7.953, "beta": 132.28}, "sites": [["Co", "2a", 0, 0, 0], ["N", "4e", 0.0843, 0.1999, 0.3475], ["H", "4e", 0.3705, -0.0128, 0.7788], ["H", "4e", 0.4648, 0.6112, 0.1677], ["O", "4e", 0.0418, 0.5728, 0.267], ["O", "4e", 0.0493, 0.7387, 0.5894], ["O", "4e", 0.3232, 0.242, 0.8939], ["O", "4e", 0.4909, 0.0119, 0.2552]], "relaxed_in": "r²SCAN+U+rVV10 (U = 2.3 eV on Co)", "starting_structure": "a calculated one from the Materials Project"}, "ground_state": {"method": "r²SCAN+U+rVV10", "program": "our DFT code", "energy_above_hull_meV_per_atom": 0, "magnetic_order": "antiferromagnetic"}, "notes_on_the_results": {"notes": ["The remaining notes are on the crystal's structure and ground state.", "The electrons with a U may settle in several states, and this is the lowest that a search found in this cell."]}, "run_times": {"this_property": ["Our DFT code, r²SCAN+U+rVV10 single point with density of states (30 atoms, 75 k-points, 700-point k-mesh for the density of states, spin-polarised): 2.3 min on 16 vCPUs (AMD EPYC)."]}}